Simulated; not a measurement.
{"formula": "CoPtRuO6", "space_group": "P-31c", "property": "a calculation that gave no result", "of": {"calculation": "magnetocrystalline anisotropy", "settings": {"functional": "r2SCAN", "self-consistent": false}}, "method": {"name": "magnetocrystalline anisotropy, for the crystal as relaxed in r²SCAN+U (U = 2.3 eV on Co)", "program": "dft"}, "notes": ["The remaining notes are on the crystal's structure and ground state.", "The magnetic orders were compared without spin–orbit coupling, which is strong on Ru, and can change which is lowest.", "r²SCAN+U can choose the wrong magnetic order, or give one to a crystal that really has none."], "caution": "The crystal's structure or ground state is in some doubt; see the notes after the results.", "structure": {"cell": {"a": 5.077, "c": 8.609}, "sites": [["Co", "2b", 0, 0, 0], ["Pt", "2c", "1/3", "2/3", 0.25], ["Ru", "2d", "2/3", "1/3", 0.25], ["O", "12i", 0.006, 0.3506, 0.6274]], "relaxed_in": "r²SCAN+U (U = 2.3 eV on Co)", "starting_structure": "a calculated one from the Alexandria database"}, "ground_state": {"method": "r²SCAN+U", "program": "dft", "energy_above_hull_meV_per_atom": 88, "magnetic_order": "ferrimagnetic", "kind_of_order_is_decided_in_this_method": false}, "notes_on_the_results": {"notes": ["The anisotropy is not settled, since the spins' response to spin–orbit coupling comes out unstable. An unstable response may be the method's fault, or the calculated collinear order may be no minimum.", "The remaining notes are on the crystal's structure and ground state.", "The magnetic order is undecided, since the lowest states are too close to rank with confidence.", "The crystal comes out as a metal with its U, which suits insulators: a U favours moments, and an order of charges or orbitals that would open a gap can be missed."]}, "run_times": {"this_calculation": ["r²SCAN single point with force-theorem magnetic anisotropy, stopped by an error, 3 runs (18 atoms, 320 k-points, spin-polarised): 44 to 88 s each on 16 vCPUs (AMD EPYC), summing to 3.0 min."]}}